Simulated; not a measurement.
{"formula": "BaNi2(PO4)2", "space_group": "R-3", "property": "quasiparticle band gap", "method": {"name": "G₀W₀ from r²SCAN, without phonons or spin–orbit coupling, but for the values that name the coupling", "program": "VASP 6.6.1", "known_error": "In our tests on 16 magnetic insulators of 3d metals, G₀W₀ from r²SCAN missed the measured gap, mostly an optical one, by 0.35 eV on average and by 1.1 at worst, and was usually too narrow. Our tests of G₀W₀ on magnets broadened the response by 0.4 eV, and not by 0.1 as here, and didn't use VASP's spectral method."}, "notes": ["The d orbitals of Ni are filled as in the ground state, but neither r²SCAN nor G₀W₀ has a U.", "Excitations within a partly filled d shell can absorb light far below this gap.", "VASP gives the quasiparticle levels, in the ground state's magnetic order, and our own scripts extrapolate them in k-points and basis and interpolate them between k-points.", "Coordinates of k are in the reciprocal axes of the conventional cell.", "The remaining notes are on the crystal's structure and ground state.", "r²SCAN+U can choose the wrong magnetic order, or give one to a crystal that really has none."], "caution": "Some of these results are doubtful; see the notes after them.", "structure": {"cell": {"a": 4.809, "c": 23.379}, "sites": [["Ba", "3a", 0, 0, 0], ["Ni", "6c", 0, 0, 0.1688], ["P", "6c", 0, 0, 0.4268], ["O", "6c", 0, 0, 0.362], ["O", "18f", 0.0088, 0.3111, 0.5517]], "relaxed_in": "r²SCAN+U (U = 2.4 eV on Ni)", "starting_structure": "a measured one from the Crystallography Open Database"}, "values": {"band_gap_eV": 5.65, "gap_type": "direct, or nearly so", "valence_top_at": "near k = (0.65, −0.33, 0.28)", "conduction_bottom_at": "near k = (0.65, −0.33, 0.28)", "least_direct_gap_eV": 5.65, "numerical_error_eV": 0.11, "band_gap_with_spin_orbit_eV": 5.62, "band_gap_in_r²SCAN_eV": 3.14, "quasiparticle_weight_at_valence_top": 0.74, "quasiparticle_weight_at_conduction_bottom": 0.71}, "ground_state": {"method": "r²SCAN+U", "program": "our DFT code", "energy_above_hull_meV_per_atom": 0, "band_gap_eV": 4.33, "magnetic_order": "antiferromagnetic"}, "notes_on_the_results": {"notes": ["Other k-points, in another valley or along a flat band, lie so near an edge in energy that whether the gap is direct is too close to tell.", "By their charge within the atoms' spheres, at the nearest k-points that were calculated, the states at the top are 61% Ni d and 30% O p, and those at the bottom 82% Ni d. In these runs r²SCAN's own gap is 3.14 eV. The electrons' permittivity ε∞, in the RPA on r²SCAN's orbitals, is 3.1 on the finest mesh. The quasiparticles' weights Z are 0.74 at the top and 0.71 at the bottom.", "Convergence: meshes of 8 and 16 k-points, with the screening and the empty bands cut off at 100 eV, put the two edge states 6.38 eV apart. Extrapolating the mesh changes that by −0.03 eV, and extrapolating the basis by −0.70 eV. These steps are numerical, and only their sum is G₀W₀'s gap. The basis's effect was found on a coarse mesh, with cutoffs of up to 360 eV, and carried to these states by a fit on their orbitals. The gap's numerical error is about ±0.11 eV, mostly from the k-mesh.", "With spin–orbit coupling and the spins along c, the gap is 5.62 eV. The shifts are those of like states in self-consistent r²SCAN+U, at the edges' k-points and others near them in energy. That run has a U of 4 eV, starts from the collinear filling of the d orbitals, and tries no other.", "The main G₀W₀ runs broaden the response by 0.1 eV, on 512 frequencies, and find the self-energy by VASP's spectral method, with their GW step on an unpatched build. Those for the basis's effect, of which only the differences are used, broaden it by 0.4 eV, on 128, with the same method and build. The numerical error has no term for either broadening, which can leave the gap too wide where the starting gap is narrow."]}, "run_times": {"this_property": ["Our DFT code, r²SCAN+U single point with band energies (13 atoms, 256 k-points, bands at 2 k-points, spin-polarised): 12 s on 16 vCPUs (AMD EPYC)."]}}